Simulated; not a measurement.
{"formula": "La2IrSn2", "space_group": "C2/m", "property": "plasma frequency and Fermi velocity", "method": {"name": "r²SCAN", "program": "The DFT code and BoltzTraP2 26.3.1", "known_error": "In our tests on 28 metals, its plasma frequencies missed the measured ones by 13% in the median and were mostly too high, most of all in the magnets Fe and FeSn, at 1.7 and 2.6 times the measured."}, "notes": ["BoltzTraP2 interpolated the bands from 1639 irreducible k-points. The sums over the Fermi surface are at 300 K, without spin–orbit coupling. The plasma frequency is Drude's, unscreened. All electrons are taken to have one mean free path λ, which isn't calculated. Correlations that make electrons heavier are left out."], "structure": {"cell": {"a": 11.556, "b": 4.624, "c": 11.407, "beta": 116.37}, "sites": [["La", "4i", 0.0015, 0, 0.1676], ["La", "4i", 0.1927, 0, 0.6291], ["Ir", "4i", 0.2736, 0, 0.1722], ["Sn", "4i", 0.3347, 0, 0.9521], ["Sn", "4i", 0.4833, 0, 0.6206]], "relaxed_in": "r²SCAN", "starting_structure": "a calculated one from the Alexandria database"}, "values": {"plasma_frequency_eV": 2.34, "rms_fermi_velocity_1e5_m_per_s": 2.63, "resistivity_times_mean_free_path_1e-16_ohm_m2": 31.2, "lowest_plasma_frequency_eV": 1.94, "highest_plasma_frequency_eV": 2.86, "resistivity_times_mean_free_path_along_best_axis_1e-16_ohm_m2": 23.8, "resistivity_times_mean_free_path_along_worst_axis_1e-16_ohm_m2": 43.6}, "ground_state": {"method": "r²SCAN", "program": "dft", "energy_above_hull_meV_per_atom": 19, "magnetic_order": "none"}, "notes_on_the_results": {"notes": ["The plasma frequency is 2.86 eV along b, 2.13 at 5° from the normal to the bc plane and 1.94 at 5° from c, with a root mean square of 2.34. On their own k-mesh, these sums have 0.83 states per eV and atom at the Fermi level.", "The resistivity times λ is 23.8 × 10⁻¹⁶ Ω m² along b, 32.0 along a and 43.6 normal to the ab plane, with a harmonic mean of 31.2."]}, "run_times": {"this_property": ["r²SCAN single point with band energies, 7 runs (10 atoms, 200 k-points): from 16 s (bands at 82 k-points) to 76 s (bands at 1,639 k-points) on 16 vCPUs (AMD EPYC), summing to 4.3 min.", "BoltzTraP2, band interpolation and Boltzmann transport, 4 runs (10 atoms, 7 bands): from 3 s (82 irreducible k-points) to 11 s (1,639 irreducible k-points) on 4 vCPUs (AMD EPYC), summing to 21 s.", "Together these used 71 vCPU-minutes."]}}